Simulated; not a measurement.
{"step": "cyclo[CH2CH2CH2CH2CH2]* → cyclo[CH2CH2CH2CH2CH]* + H*", "face": "γ-TiAl(110)", "about": "Part of a network of reactions for the thermal atomic layer deposition of TiAl on itself. The slab was cut from the crystal at rev-vdW-DF2's lattice (a = 2.808, c = 4.064 Å), and is 8.4 Å thick, with its lowest 57% of atoms held and Al outermost. Its indices are those of the usual four-atom cell, whose a is √2 times that one. In rev-vdW-DF2 it had the lowest surface energy, by only 1 to 3%, of 8 endings of 5 low-index faces that aren't polar, each in its smallest cell, at chemical potentials midway between those of the film's equilibria with its two neighbouring solids. In rev-vdW-DF2's tests of this slab with Cl, CO and an adatom, a finer k-mesh than the energies' moved an energy of adsorption by up to 0.02 eV (1.3%), a wider cell (where the site was the same) by 0.02 eV (1.4%), and more held layers by 0.09 eV (6.0%), where the percentages are of those energies' mean size. The film is taken to be this form of the crystal, though it may grow in another, or be amorphous. The clean slab has no moment in rev-vdW-DF2, but r²SCAN+rVV10 has a magnetic state that is 5 meV an atom lower, which isn't used.", "method": "Plane-wave PAW DFT in our DFT code. rev-vdW-DF2 made the structures and vibrations, from starts that learned potentials proposed, and r²SCAN+rVV10, optB88-vdW and RPBE are single points on those structures. optB88-vdW is close kin to rev-vdW-DF2, so their agreement shows little, and RPBE has no dispersion, so it binds large fragments too weakly. A star marks what is adsorbed. Each fragment is alone in its cell on a clean face, where a film that grows is crowded and rough. Energies are electronic, with no zero-point energy unless they say so. The slab is Al48Ti36, with its lowest 48 atoms held, in a cell of 1.37 nm² by 27.5 Å, with a dipole correction. Its k-mesh is 2×2 shifted for structures and 3×3 for energies, which are extrapolated from a Gaussian smearing of 0.2 eV. Each energy had a search for lower electronic states. rev-vdW-DF2's also tested for a magnet, and the other methods have spin only where it found one. Wavenumbers are with the slab held still, so by the reduced mass the stretch of a bond to one of its atoms is too low, by up to about half where that atom is much the lighter. Reactants and products are each at their lowest found, and apart, from runs that aren't among those timed here. Free molecules and solids were relaxed in rev-vdW-DF2 too, in cells and meshes of their own, and each method has one cutoff for them and the slab. Atoms count as bonded within 1.22 times the sum of their covalent radii plus 0.1 Å, and hollows of different stacking aren't told apart.", "search": "The learned potential PET-MAD began 18 scans and 40 guesses with the bonds half made, and refined the lowest, which it also tried at 24 other places. Another learned potential climbed from 32 copies of the lowest tops. DFT tried 3 of the lowest paths, and a lower one may exist. Moves between sites and conformers are taken to be faster than the step. One calculator jumped between all these structures, which is the likely cause of any warning on its trajectory's energy.", "known_errors": ["Against 15 barriers of small molecules on Ru, Rh, Ir and NiAl, derived from measurements (three are those of functionals that match molecular beams, one of them RPBE), the mean absolute error was 0.41 eV (46% of the mean size) in rev-vdW-DF2, 0.50 (55%) in r²SCAN+rVV10, 0.35 (39%) in optB88-vdW and 0.16 (18%) in RPBE. On average rev-vdW-DF2 put the 7 from the gas 0.56 eV (77%) too low, the 5 splittings on the surface 0.29 eV (31%) too low and the 3 recombinations 0.28 eV (22%) too high. In rev-vdW-DF2, 29 differences between them of over 0.2 eV (0.87 on average) were 58% off, and 86% had the right sign. So rev-vdW-DF2 missed our pass mark (0.2 eV and 25%, with differences under 50% off and 85% right in sign). RPBE met it. Trends between faces are barely tested. No measured case had a halogen, a precursor or a large ligand, or was on Mo or a silicide.", "A random 162 steps were searched again on PET-MAD alone, about three times as hard and from another seed. In rev-vdW-DF2 its top was over 0.1 eV lower (about 14% of a typical barrier) in 24, and that much higher in 11. Only 10 of the lower ones were converged saddles that lead to the products, and those were at most 0.5 eV lower.", "As a test of the program alone, VASP made r²SCAN+rVV10 single points on the same structures for 1099 steps of smaller fragments without spin. Its barriers differed from our DFT code's by a mean 0.004 eV (0.6% of their mean size), and by at most 0.03."], "outcome": "The top is a saddle that was converged on DFT's forces, with a negative curvature along its mode. DFT relaxations from its two sides gave the structures before and after it. Those could stop at 0.05 eV/Å, so either may be a shelf and no true minimum.", "top_above_the_reactants_eV": {"rev-vdW-DF2": 1.41, "r²SCAN+rVV10": 1.45, "optB88-vdW": 1.48, "RPBE": 1.74, "range": "0.33 eV, 22% of their mean size (0.07 eV without RPBE)"}, "top_above_the_free_molecule_eV": {"rev-vdW-DF2": 1.05, "r²SCAN+rVV10": 1.1, "optB88-vdW": 1.04, "RPBE": 1.89, "range": "0.85 eV, 67% of their mean size (0.06 eV without RPBE)", "signs": "agree"}, "reaction_energy_eV": {"rev-vdW-DF2": 0.18, "r²SCAN+rVV10": 0.2, "optB88-vdW": 0.18, "RPBE": 0.51, "range": "0.33 eV, 123% of their mean size (0.02 eV without RPBE)", "signs": "agree"}, "rates": {"about": "By transition-state theory, at kT/h over the highest in free energy of the top and the two sides, with no tunnelling, diffusion or count of equivalent paths. Where two fragments meet, a constant is per site, and is to be multiplied by both coverages. The adsorbate's atoms vibrate harmonically on a rigid slab, with imaginary modes and those under 50 cm⁻¹ raised to that, which understates the entropy of what is loosely bound.", "°C": [200, 300, 400], "forward": {"rev-vdW-DF2_zero_point_change_to_the_top_eV": -0.18, "rev-vdW-DF2_prefactor_over_the_top_at_300_°C_per_s": "3.7e+11", "log10_rate_constant_per_s": {"rev-vdW-DF2": [-1.6, 0.8, 2.4], "r²SCAN+rVV10": [-1.9, 0.5, 2.2], "optB88-vdW": [-2.3, 0.1, 1.9], "RPBE": [-5.1, -2.1, 0.0], "range": [3.5, 2.9, 2.4], "range_without_RPBE": [0.7, 0.7, 0.5]}}, "backward": {"rev-vdW-DF2_zero_point_change_to_the_top_eV": -0.04, "rev-vdW-DF2_prefactor_over_the_top_at_300_°C_per_s": "9.7e+12", "log10_rate_constant_per_s": {"rev-vdW-DF2": [0.2, 2.5, 4.1], "r²SCAN+rVV10": [0.0, 2.4, 4.0], "optB88-vdW": [-0.5, 1.9, 3.6], "RPBE": [0.2, 2.5, 4.1], "range": [0.7, 0.6, 0.5], "range_without_RPBE": [0.7, 0.6, 0.5]}}, "from_the_gas": {"about": "Of an ideal gas that is trapped at every collision, and then either leaves or takes this step, on 15 sites a nm².", "collisions_per_site_and_s_at_10_Pa": [9600.0, 8800.0, 8100.0], "log10_chance_per_collision": {"rev-vdW-DF2": [-13.6, -11.8, -10.5], "r²SCAN+rVV10": [-14.2, -12.3, -10.9], "optB88-vdW": [-13.5, -11.7, -10.4], "RPBE": [-22.6, -19.2, -16.8], "range": [9.1, 7.5, 6.4], "range_without_RPBE": [0.7, 0.6, 0.5]}}}, "in_rev-vdW-DF2": {"apart": {"cyclo[CH2CH2CH2CH2CH2]*": "no bond to the slab", "cyclo[CH2CH2CH2CH2CH]*": "C to 1 Al", "H*": "H to 1 Al and 2 Ti"}, "along_the_path": {"before": {"eV_against_the_top_on_the_structures_mesh": -1.41, "parting_C13–H14_Å": 1.1, "bonded": "no bond to the slab"}, "top": {"eV_against_the_top_on_the_structures_mesh": 0.0, "parting_C13–H14_Å": 1.63, "bonded": "C to 1 Al; H to 1 Al"}, "after": {"eV_against_the_top_on_the_structures_mesh": -1.43, "parting_C13–H14_Å": 2.94, "bonded": "C to 1 Al; H to 1 Al and 2 Ti"}}, "at_the_top": {"bonds_to_the_slab_Å": {"C13–Al(s)": [2.24], "H14–Al(s)": [1.75]}, "own_bonds_Å": {"C1–C4": 1.54, "C4–C7": 1.53, "C7–C10": 1.54, "C1–C13": 1.53, "C10–C13": 1.54}, "bader_charge_e": -0.8, "bader_charges_e": {"C1": 0.02, "C4": 0.04, "C7": 0.04, "C10": 0.02, "C13": -0.38}, "work_function_eV": {"clean": 4.29, "with_it": 3.99}, "largest_move_of_a_slab_atom_Å": 0.2, "wavenumbers_cm-1": "1291i 39 54 71 86 150 161 262 339 541 617 778 801 835 842 866 893 911 956 991 1012 1054 1128 1149 1171 1207 1227 1266 1279 1283 1296 1372 1420 1424 1432 1447 2857 2866 2880 2897 2935 2950 2967 2984 2990", "structure_Å": "C1 0.00 0.00 2.79; H2 0.70 -0.48 2.07; H3 -0.79 -0.74 3.01; C4 0.79 0.45 4.03; H5 0.11 0.61 4.88; H6 1.55 -0.29 4.34; C7 1.39 1.79 3.58; H8 1.77 2.40 4.41; H9 2.24 1.59 2.90; C10 0.25 2.46 2.80; H11 0.64 3.16 2.03; H12 -0.38 3.06 3.47; C13 -0.56 1.30 2.19; H14 0.15 1.31 0.72; H15 -1.63 1.41 2.45; Al(s) -1.51 1.31 0.16"}}, "notes": ["In RPBE the reactant lies above the free molecule at this structure, so that method's rates here mean little.", "No barrier was sought between the gas and its adsorbed state."], "run_times": ["a search for a fragment's poses with the learned potential PET-MAD (99 atoms): 671 s on 16 vCPUs (AMD EPYC).", "a search for a step's saddles with the learned potential PET-MAD (99 atoms): 1,304 s on 16 vCPUs (AMD EPYC).", "rev-vdW-DF2 search for a saddle and its ends in our DFT code, with the learned potential PET-MAD choosing the steps (99 atoms): 1,282 s on 16 vCPUs (Intel Xeon).", "rev-vdW-DF2 relaxation of a slab in our DFT code (84 atoms): 24 s on 16 vCPUs (AMD EPYC).", "rev-vdW-DF2 single point on a slab in our DFT code, with a search for lower electronic states, 3 runs (84 to 99 atoms): 22 to 621 s each on 16 vCPUs (AMD EPYC, Intel Xeon).", "r²SCAN+rVV10 single point on a slab in our DFT code, with a search for lower electronic states, 2 runs (84 to 99 atoms): 122 to 343 s each on 16 vCPUs (AMD EPYC, Intel Xeon).", "optB88-vdW single point on a slab in our DFT code, with a search for lower electronic states, 2 runs (84 to 99 atoms): 37 to 50 s each on 16 vCPUs (AMD EPYC).", "RPBE single point on a slab in our DFT code, with a search for lower electronic states, 2 runs (84 to 99 atoms): 27 to 53 s each on 16 vCPUs (AMD EPYC).", "searches for saddles and their ends with a learned potential, and not DFT (99 atoms): 22 s on one shared H100.", "rev-vdW-DF2 force constants of an adsorbate by finite differences in our DFT code, 3 runs (99 atoms): 439 to 985 s each on 16 vCPUs (AMD EPYC)."]}